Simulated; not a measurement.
{"formula": "Cs3Cd(NO3)I4", "space_group": "Pnma", "property": "band gap", "method": {"name": "HSE06, without phonons or spin–orbit coupling, but for the values that name the coupling", "program": "dft", "known_error": "In our tests on crystals other than halides to which it gave 4 to 6 eV, HSE06 missed 14 measured band gaps by 0.4 eV on average, nearly always too narrow, and 28 edges of absorption by as much, either way."}, "notes": ["The change that spin–orbit coupling makes to the gap is from HSE06 made self-consistent with it.", "HSE06's band edges weren't searched for again with the coupling, so its gap with that may really be narrower."], "caution": "The crystal's structure or ground state is in some doubt; see the notes after the results.", "structure": {"cell": {"a": 10.009, "b": 11.747, "c": 14.175}, "sites": [["Cs", "4c", 0.0605, 0.25, 0.0569], ["Cs", "8d", 0.0949, 0.0113, 0.3185], ["Cd", "4c", 0.1744, 0.25, 0.598], ["N", "4c", 0.3135, 0.25, 0.2715], ["I", "4c", 0.1185, 0.25, 0.7902], ["I", "4c", 0.4434, 0.25, 0.0135], ["I", "8d", 0.1971, 0.5476, 0.0535], ["O", "4c", 0.1931, 0.25, 0.2463], ["O", "8d", 0.1274, 0.6573, 0.7849]], "relaxed_in": "r²SCAN+rVV10", "starting_structure": "a calculated one from the Materials Cloud three-dimensional crystals database, as copied in the data set Massive Atomic Diversity"}, "values": {"band_gap_eV": 4.23, "gap_type": "direct", "valence_top_at": "Γ", "conduction_bottom_at": "Γ", "least_direct_gap_eV": 4.23, "band_gap_with_spin_orbit_eV": 3.95, "least_direct_gap_with_spin_orbit_eV": 3.95}, "ground_state": {"method": "r²SCAN+rVV10", "program": "dft", "energy_above_hull_meV_per_atom": 0, "band_gap_eV": 3.61, "band_gap_with_spin_orbit_eV": 3.35, "magnetic_order": "none"}, "notes_on_the_results": {"notes": ["The remaining notes are on the crystal's structure and ground state.", "The ground state's band edges weren't searched for again with spin–orbit coupling, so its gap with that may be too wide."]}, "run_times": {"this_property": ["HSE06 single point with band energies, 2 runs (48 atoms, 4 k-points): 63 s (bands at 1 k-point) and 1.9 min (bands at 3 k-points) on 32 vCPUs (Intel Xeon).", "HSE06+SOC single point with band energies (48 atoms, 4 k-points, bands at 1 k-point): 8.0 min on 32 vCPUs (Intel Xeon).", "Together these used 5.8 vCPU-hours."]}}